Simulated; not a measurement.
{"formula": "La2FeGaO6", "space_group": "P2_1/c", "property": "dielectric response", "method": {"name": "r²SCAN+U (U = 2.5 eV on Fe) finite displacements for the vibrations and the Born charges, by forces and Berry phases, and HSE06 perturbation theory for the electronic permittivity, at 0 K, in its magnetic order and averaged over that order's domains", "program": "dft", "known_error": "In our tests of this method on magnetic insulators in which HSE06 gave a value, most of them with a U, the electronic permittivity was typically 5% from the measured one (12 crystals, whose mean errors reached 10%), and the static one typically 7% (15, many measured at room temperature, whose mean errors reached 21%)."}, "notes": ["Perturbation theory here doesn't take r²SCAN with spin, so the electronic permittivity is HSE06's, on the same structure.", "The indices and the reflectance, at normal incidence, hold well below the gap and above the vibrations, and the polarisability is by Clausius and Mossotti's relation. A single permittivity is a mean over directions, and the single index and the reflectance follow from the mean electronic permittivity. The principal indices are listed lowest first, and the birefringence is their spread.", "Tensors have x along a and y in the plane of a and b, and a Born tensor is that of the atom at its site's listed position, with a row for each direction of the field. An element's sites are numbered in the structure's order.", "The listed frequencies are harmonic, at Γ and transverse, with each degenerate set given once. Stability away from Γ wasn't calculated.", "The remaining notes are on the crystal's structure and ground state.", "In our tests on oxides, the gap in r²SCAN with a U missed measured ones by 0.5 eV on average, and was about as often too wide as too narrow.", "r²SCAN+U can choose the wrong magnetic order, or give one to a crystal that really has none."], "values": {"static_permittivity": 29.3, "electronic_permittivity": 4.74, "ionic_permittivity": 24.5, "refractive_index": 2.18, "principal_refractive_indices": [2.164, 2.173, 2.198], "birefringence": 0.033, "reflectance_below_the_gap": 0.137, "electronic_polarisability_Å3_per_formula_unit": 16.0, "static_permittivity_tensor": [[28.0, 0, 0.4], [0, 31.7, 0], [0.4, 0, 28.2]], "electronic_permittivity_tensor": [[4.83, 0, 0.01], [0, 4.72, 0], [0.01, 0, 4.69]], "born_charges_e": [{"site": "La", "mean": 4.28, "tensor": [[4.5, -0.25, 0.08], [-0.13, 4.21, 0], [-0.07, -0.07, 4.12]]}, {"site": "Fe", "mean": 3.74, "tensor": [[3.8, -0.02, -0.01], [-0.11, 3.67, 0.11], [0.16, 0, 3.76]]}, {"site": "Ga", "mean": 3.67, "tensor": [[3.68, -0.11, -0.13], [0, 3.64, -0.08], [0.04, -0.04, 3.68]]}, {"site": "O1", "mean": -2.67, "tensor": [[-2.68, -0.18, 0.1], [-0.16, -2.27, -0.03], [0.11, -0.04, -3.06]]}, {"site": "O2", "mean": -2.66, "tensor": [[-2.72, 0.29, -0.08], [0.31, -2.86, 0.16], [-0.08, 0.16, -2.39]]}, {"site": "O3", "mean": -2.65, "tensor": [[-2.84, -0.29, -0.03], [-0.31, -2.73, 0], [-0.07, 0.08, -2.39]]}], "infrared_active_frequencies_cm-1": [84, 110, 117, 153, 159, 165, 165, 167, 194, 238, 241, 253, 259, 261, 263, 281, 295, 299, 302, 303, 308, 315, 330, 343, 398, 414, 489, 527, 527, 539, 545, 549, 569], "permittivity_that_each_adds": [0.01, 0.12, 0.6, 4.16, 3.37, 0.0, 0.36, 2.61, 0.0, 0.2, 0.25, 1.86, 0.04, 2.96, 2.77, 1.77, 0.23, 0.01, 0.25, 0.09, 1.03, 0.01, 1.33, 0.01, 0.03, 0.0, 0.02, 0.03, 0.01, 0.15, 0.14, 0.0, 0.1], "other_optical_frequencies_cm-1": [78, 104, 131, 133, 138, 139, 159, 174, 179, 267, 295, 316, 325, 344, 407, 412, 415, 417, 421, 436, 497, 608, 662, 689], "highest_polar_longitudinal_frequency_cm-1": 655}, "structure": {"cell": {"a": 5.545, "b": 5.55, "c": 9.595, "beta": 125.24}, "sites": [["La", "4e", 0.2567, 0.0281, 0.7502], ["Fe", "2a", 0, 0, 0], ["Ga", "2d", 0.5, 0, 0.5], ["O", "4e", 0.178, 0.0131, 0.2522], ["O", "4e", 0.262, 0.7172, 0.0397], ["O", "4e", 0.3224, 0.2211, 0.0398]], "relaxed_in": "r²SCAN+U (U = 2.5 eV on Fe)", "starting_structure": "a calculated one from the Materials Project"}, "ground_state": {"method": "r²SCAN+U", "program": "dft", "energy_above_hull_meV_per_atom": 11, "magnetic_order": "antiferromagnetic"}, "notes_on_the_results": {"notes": ["Of the 24.5 that the ions add to the mean permittivity, 4.16 comes from the vibration at 153 cm⁻¹ (kinetic energy 44% La, 30% O, 15% Ga and 11% Fe), 3.37 from that at 159 cm⁻¹ (42% La, 29% O, 18% Ga and 11% Fe) and 2.96 from that at 261 cm⁻¹ (51% O, 32% Ga and 16% Fe). The lowest vibration that adds 0.1 or more is at 110 cm⁻¹ (85% La), and adds 0.12. The polar vibrations' mean frequency, weighted by what each adds and taken over inverse squares, is 195 cm⁻¹.", "The lowest optical vibration's kinetic energy is 84% La and 16% O, and the highest one's 100% O.", "The structure's symmetry forbids piezoelectricity.", "For comparison, the crystal was relaxed again and calculated wholly in PBEsol, with a U of 3.5 eV on Fe. Its volume there is 1.1% smaller. Its gap on the k-mesh is then 1.76 eV. That gives a mean electronic permittivity of 5.77 and a static one of 30.8, with the lowest vibration at 83 cm⁻¹. That relaxation, and any run in PBEsol with phonons or Berry phases, count in this record's times, but not in its values."]}, "run_times": {"this_property": ["r²SCAN+U finite-difference Γ-point phonons with their ground state (40 atoms, 32 k-points, spin-polarised): 47 min on 16 vCPUs (AMD EPYC).", "r²SCAN+U single point with Berry-phase polarisation, 61 runs (40 atoms, 4×4×4 k-mesh, spin-polarised): 41 s to 1.8 min each on 16 vCPUs, summing to 71 min.", "HSE06 single point (40 atoms, 12 k-points, spin-polarised): 79 s on 16 vCPUs (AMD EPYC).", "HSE06 DFPT permittivity and Born charges with their ground state (40 atoms, 12 k-points, further k-points of its own for the field's response, spin-polarised): 12 min on 32 vCPUs (AMD EPYC).", "PBEsol+U single point, 2 runs (40 atoms, spin-polarised): 16 s (16 k-points) and 39 s (90 k-points) on 16 vCPUs (AMD EPYC).", "PBEsol+U relaxation (40 atoms, 16 k-points, spin-polarised, 6 steps): 29 s on 16 vCPUs (AMD EPYC).", "PBEsol+U single point with band energies, 3 runs (40 atoms, 90 k-points, spin-polarised): from 39 s (bands at 17 k-points) to 80 s (bands at 93 k-points) on 16 vCPUs (AMD EPYC), summing to 2.9 min.", "PBEsol+U DFPT Γ-point phonons, permittivity and Born charges with their ground state (40 atoms, 36 k-points, further k-points of its own for the field's response, spin-polarised): 8.1 min on 16 vCPUs (AMD EPYC).", "Together these used 42 vCPU-hours."]}}